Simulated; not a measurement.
{"formula": "TiHg2Cd", "space_group": "P4/mmm", "property": "optical response and colour of a metal", "method": {"name": "r²SCAN", "program": "dft", "known_error": "In our tests on 21 metals, its reflectance near 633 nm missed the measured one by 4 percentage points in the median, but by 19 to 28 in copper, TiN and AuAl₂, and in an earlier test by 38 in VN."}, "notes": ["The spectrum is that of independent particles, without local fields or spin–orbit coupling. The free electrons' damping isn't calculated, but taken as 0.1 eV. The transitions between bands are smeared by 0.1 eV, and their lifetimes, which would smooth peaks and dips, are left out.", "A reflectance is a flat surface's at normal incidence, and the colour is that of its mirror reflection in daylight. They and ε are means over polarisations. The film is free-standing and has that mean ε, and the sunlight is AM1.5G. The sphere is far smaller than the wavelength, and a value for a range is a mean over photon energy. The dip is the lowest clear local minimum from 390 to 750 nm, and its place is only rough.", "These are the figures of the magnetic order that is given, and can change much with that order. The plasma energy and colour can be far off if the moments are false.", "The lowest plasmon is taken as the first energy at which ε₁ rises through zero with an ε₂ under 2, or under 5 if that zero is sharp. The strongest peak of energy loss can lie far higher. Over 8 eV ε₁ often grazes zero, so the plasmon can be many eV wide, and another zero could have counted. Its energy hasn't been tested against measurement.", "The remaining notes are on the crystal's structure and ground state.", "r²SCAN can give a metal moments that are too large, or that the real one lacks, and can choose the wrong order."], "values": {"unscreened_plasma_energy_of_free_electrons_eV": 5.49, "least_unscreened_plasma_energy_over_polarisations_eV": 5.26, "polarisation_of_plasmon_and_onset": "along c", "lowest_plasmon_eV": 11.29, "interband_onset_eV": null, "reflectance_percent": {"450 nm": 50, "550 nm": 46, "633 nm": 46, "650 nm": 46}, "permittivity_at_633_nm": {"ε1": 4.0, "ε2": 15}, "dip_in_reflectance": {"wavelength_nm": 520, "reflectance_percent": 46}, "interband_ε2": {"0.5 eV": 44, "0.75 eV": 24, "1 eV": 18, "1.25 eV": 17, "1.5 eV": 16, "2 eV": 15, "3 eV": 24, "5 eV": 5.4}, "colour_CIELAB": {"L*": 74, "a*": 2, "b*": -4, "C*": 4}, "sunlight_absorbed_by_an_opaque_piece_percent": 42, "daylight_through_a_10_nm_film_percent": 27, "width_of_hyperbolic_range_eV": 0.0, "absorption_of_a_small_sphere_in_water_um2_per_um3": {"400 to 700 nm": 12, "700 to 1350 nm": 7.4}, "mean_interband_ε2_from_800_to_2500_nm": 22}, "structure": {"cell": {"a": 4.413, "c": 4.13}, "sites": [["Ti", "1a", 0, 0, 0], ["Hg", "2e", 0, 0.5, 0.5], ["Cd", "1c", 0.5, 0.5, 0]], "relaxed_in": "r²SCAN", "starting_structure": "a calculated one from the Materials Project"}, "ground_state": {"method": "r²SCAN", "program": "dft", "energy_above_hull_meV_per_atom": 60, "magnetic_order": "ferromagnetic"}, "notes_on_the_results": {"notes": ["The free electrons' plasma energy is 5.49 eV (5.3 across c and 5.9 along c). The plasmon is given for light polarised along c, where the crystal conducts best. That polarisation's ε₁ first rises through zero at 1.90 eV, but with an ε₂ of 12 that is too damped to count as a plasmon. The lowest zero that is sharp, or has little loss, is the plasmon at 11.29 eV.", "Up to 8 eV, the mean ε₂ of the transitions between bands has a local peak of 26 at 3.1 eV. For light polarised along c, the ε₂ of the transitions between bands is already over 1 at 0.3 eV, the lowest energy that is looked at, so no onset is given. A clear window, in which it stays under 1 just above the plasmon, is looked for only where the plasmon lies under 5 eV.", "At 633 nm, depending on the polarisation, it reflects 47% across c and 43% along c, a contrast of 4 points.", "The absorption of a small sphere of it in water has no strong, clear peak between 0.5 and 5 eV, but rises to 79 μm² per μm³ by 5 eV. The sphere's plasmon needs ε₁ near −3.5 and a small ε₂.", "From 1.49 eV to 1.89 eV, ε₁ is negative for one polarisation and positive for another, and that is the widest of several such stretches. But to count as hyperbolic it has to be larger in size than ε₂ in both, and no such range is 0.05 eV wide. Within that stretch it comes nearest at 1.77 eV, where ε is 3.2 + 16i across c and −2.7 + 12i along c."]}, "run_times": {"this_property": ["r²SCAN single point with independent-particle optics (4 atoms, 2,560 k-points, 29 empty bands, spin-polarised): 53 min on 4 vCPUs (AMD EPYC)."]}}